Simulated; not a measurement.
{"formula": "Ca3SiP4", "space_group": "Pnma", "property": "relaxed structure and formation energy", "method": {"name": "r²SCAN", "program": "dft", "known_error": "On compounds other than oxides and halides in our tests, it missed measured formation enthalpies by 0.06 eV per atom and volumes by 1.6% on average. Its competing phases and elements may have used any of our builds. Put on one zero, their energies agreed within 0.13 meV per atom in nine of ten, but about one magnetic run in fifty ended in another state."}, "notes": ["A learned potential took the relaxation's first steps, and DFT finished it. No distortion of lower symmetry was looked for, except any that an order of spins or orbitals brings, so the crystal may be unstable against one.", "The hull is built from a list of measured and predicted phases of these elements, in the same method. Most of those were relaxed by a learned potential and then loosely by DFT, which in a few left the potential's cell as it was.", "A label such as Ca1 counts that element's sites, in the structure's order.", "The formation energy is relative to fcc Ca, diamond Si and black P (measured enthalpies usually start from red P or else from white P, which lies higher).", "Our list of phases has no other structure of this formula, so none was compared.", "The gap in r²SCAN is typically 20 to 30% too narrow, by our tests."], "structure": {"cell": {"a": 7.767, "b": 9.811, "c": 9.167}, "sites": [["Ca", "4c", 0.163, 0.25, 0.0818], ["Ca", "8d", 0.0491, 0.5497, 0.3092], ["Si", "4c", 0.2658, 0.25, 0.5441], ["P", "4c", 0.039, 0.25, 0.3953], ["P", "4c", 0.1952, 0.25, 0.773], ["P", "8d", 0.1275, 0.5436, 0.9622]], "relaxed_in": "r²SCAN", "before_relaxation": {"source": "a calculated one from the Alexandria database", "space_group": "Pnma", "cell": {"a": 7.792, "b": 9.819, "c": 9.173}, "sites": [["Ca", "4c", 0.164, 0.25, 0.0842], ["Ca", "8d", 0.0488, 0.5501, 0.3104], ["Si", "4c", 0.2673, 0.25, 0.5454], ["P", "4c", 0.0395, 0.25, 0.3964], ["P", "4c", 0.1941, 0.25, 0.7756], ["P", "8d", 0.1278, 0.5431, 0.9616]]}}, "values": {"formation_energy_eV_per_atom": -0.997, "energy_above_hull_meV_per_atom": 99, "cohesive_energy_eV_per_atom": 4.05, "band_gap_eV": 1.53, "gap_is_direct": true, "least_direct_gap_eV": 1.53, "density_g_per_cm3": 2.59, "volume_Å3_per_atom": 21.83, "magnetic_order": "none", "dimensions_of_bonding": 3, "is_polar": false, "nearest_neighbours_Å": {"Si–P": 2.17, "P–P": 2.27, "Ca–P": 2.81}, "neighbours": {"Ca1": "7 P at 2.84 to 3.09 Å", "Ca2": "7 P at 2.81 to 3.42 Å and 2 Si at 3.41 and 3.44 Å [1 more P at 3.89 Å]", "Si": "4 P (1 at 2.17, 1 at 2.23 and 2 at 2.31 Å) [SiP₄, with angles of 95, 113, 114 and 122°]", "P1": "1 Si at 2.23 Å and 6 Ca (4 at 2.93 to 3.05 and 2 at 3.42 Å)", "P2": "1 Si at 2.17 Å and 5 Ca (2 at 2.81, 2 at 2.83 and 1 at 2.84 Å)", "P3": "1 P at 2.27 Å, 1 Si at 2.31 Å (P–P–Si 123°) and 5 Ca at 2.98 to 3.24 Å"}, "shortest_distances_of_other_pairs_Å": {"Ca–Si": 3.29, "Ca–Ca": 3.71}, "lowest_mixture_of_other_formulas": [{"formula": "Ca3Si2P4", "space_group": "P2_1/c", "share_of_atoms": 0.45, "formation_energy_eV_per_atom": -1.041, "structure_is_from": "the Materials Project"}, {"formula": "Ca5P8", "space_group": "C2/m", "share_of_atoms": 0.325, "formation_energy_eV_per_atom": -1.081, "structure_is_from": "the Materials Project"}, {"formula": "Ca4SiP4", "space_group": "P-43n", "share_of_atoms": 0.225, "formation_energy_eV_per_atom": -1.228, "structure_is_from": "the Materials Project"}], "energy_above_that_mixture_meV_per_atom": 99}, "notes_on_the_results": {"notes": ["Through its 7 P, Ca1 shares faces with 6 Ca, edges with 2 Ca and 1 Si, and corners with 8 Ca and 5 Si. Through its 7 P, Ca2 shares faces with 4 Ca, edges with 4 Ca and 3 Si, and corners with 10 Ca and 1 Si. Through its 4 P, Si shares edges with 7 Ca, and corners with 7 Ca.", "No moments survive from a start with parallel spins.", "The band gap is direct, at Γ."]}, "run_times": {"relaxation_and_ground_state": ["The learned potential PET-MAD, first guess at the structure, which DFT may not use (32 atoms): 14 s on 4 vCPUs (AMD EPYC).", "r²SCAN single point, 2 runs (32 atoms): 9 s (54 k-points) and 14 s (3×3×3 k-mesh, spin-polarised) on 16 vCPUs (AMD EPYC).", "r²SCAN relaxation (32 atoms, 3×3×3 k-mesh, 7 steps): 14 s on 16 vCPUs (AMD EPYC).", "r²SCAN single point with band energies, 2 runs (32 atoms, 3×3×3 k-mesh): 11 s (bands at 4 k-points) and 26 s (bands at 47 k-points) on 16 vCPUs (AMD EPYC).", "Together these used 21 vCPU-minutes."]}}